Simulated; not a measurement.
{"material": "amorphous C₆₉Si₃₁ at 2.896 g/cm³", "nominal_atomic_percent": {"C": 69.0, "Si": 31.0}, "how_its_cells_were_made": "Learned potentials (NEPs) cooled 6 melts of about 100 atoms (starting temperature 4000 to 4400 K) at 9.1 to 150 K/ps, at the stated density. Of several coolings of each, the amorphous one of lowest energy was annealed by the learned potential PET-MAD. The amorphous ones were 2 from NEP89 and 2 from the NEP fitted to PBEsol. VASP, in r²SCAN+rVV10 without spin, then relaxed each glass's atoms at 0 K. Springs hindered gas molecules from forming while it was hot. The density is an input. So fast a quench leaves far more dangling bonds than a real film has, and the composition may really crystallise or unmix.", "cells": 4, "density": {"method": "It's an input.", "g_per_cm3": 2.9}, "pressure": {"method": "The static pressure at that density, in r²SCAN+rVV10 by our DFT code.", "known_error": "It was within 1.5 GPa of VASP's in 19 films. It depends on the quench, and isn't a prediction of a deposited film's stress.", "gpa": 4.2}, "thermal_conductivity": {"method": "Calculated by the harmonic theory of Allen and Feldman, in r²SCAN+rVV10 without spin, by our plane-wave PAW DFT code. That relaxed each cell's atoms again at its volume, to 0.003 eV/Å, and found its force constants by perturbation theory, at 500 eV and the k-point (¼, ¼, ¼). They were interpolated to 4×4×4 wavevectors. The long-ranged forces of the Born charges are left out in every cell, where the filled and empty levels at that k-point, which may be a defect's, lie within 0.5 eV, and the levels there are smeared by 0.05 eV. A mode's diffusivity sums its couplings to the others by the heat flux, and we gave that sum's delta function a Gaussian's standard deviation of 2 to 2.1 meV, which is four spacings of the lower half of the modes. The modes have Bose–Einstein statistics, and the structure is frozen at every temperature. Anharmonicity, the long free paths of sound waves, any electrons' heat and a film's interfaces are left out.", "known_error": "It failed its check, and can read far too low. For 17 films of silicon nitride, silicon and carbon at room temperature, it gave a median 0.7 of the measured value, and 0.4 to 1.0 for eight in ten. It told them apart no better than one constant does. Hydrogenated silicon came out at a third of the measured value, and a bulk diamond-like carbon at under a tenth. Three carbon films read 0.8 to 1.5 at room temperature, and 0.4 to 0.9 at 100 K.", "numerical_tests": "In tests on ten networks' cells, more k-points moved the value at 300 K by 1% or less, and the Born charges' forces by up to 3%. Twice the atoms raised silicon's by 11%. VASP's force constants, with our own sum, agreed within about 1% in one cell.", "cautions": ["Some of these results are doubtful; see the notes after them."], "at_300_k_w_per_m_k": 1.26, "its_standard_error_over_the_cells": 0.02, "by_cell_at_300_k_w_per_m_k": {"1": 1.27, "2": 1.3, "3": 1.21, "4": 1.27}, "thermal_diffusivity_at_300_k_mm2_per_s": 0.593, "by_temperature_w_per_m_k": {"100 K": 0.461, "150 K": 0.76, "200 K": 0.985, "250 K": 1.15, "300 K": 1.26, "400 K": 1.41, "500 K": 1.49, "600 K": 1.55}, "notes_on_the_results": {"cautions": ["In cell 4, halving or doubling the Gaussian changes the value at 300 K by 10%.", "In every cell, halving or doubling the Gaussian changes the value at 100 K by 13 to 25%."]}}, "minimum_thermal_conductivity": {"method": "Cahill and Pohl's formula, for comparison, with the speeds of sound from Voigt's averages of VASP's r²SCAN+rVV10 elastic constants. For those a learned potential proposed how the ions follow a strain.", "known_error": "For 17 films, the value at 300 K was a median 0.75 of the measured one, and 0.55 to 1.5 for eight in ten. It told them apart no better than one constant does.", "longitudinal_and_transverse_speeds_km_per_s": [11.2, 6.63], "at_300_k_w_per_m_k": 1.7, "at_high_temperature_w_per_m_k": 3.0}, "thermodynamics": {"method": "Our harmonic sums over the same r²SCAN+rVV10 modes of our DFT code, at constant volume.", "known_error": "They weren't checked against measurements. They leave out anharmonicity, expansion, the glass transition and the configurational entropy.", "heat_capacity_j_per_g_k": {"100 K": 0.148, "150 K": 0.307, "200 K": 0.465, "250 K": 0.609, "300 K": 0.735, "400 K": 0.931, "500 K": 1.07, "600 K": 1.16}, "vibrational_entropy_at_300_k_j_per_k_and_mole_of_atoms": 8.55, "zero_point_energy_mev_per_atom": 125.0}, "vibrations": {"method": "Our sums over the same harmonic r²SCAN+rVV10 modes and Allen–Feldman diffusivities of our DFT code, with the cells pooled. A participation ratio is 1 where all atoms share a mode's energy equally.", "known_error": "They weren't checked against measurements. In four cells of various glasses, VASP's wavenumbers agreed within about 5 cm⁻¹ (root mean square). So small a cell describes the lowest band poorly, and overstates a localised mode's participation ratio.", "columns": ["per cent of the modes", "their mean diffusivity in mm²/s", "per cent of the conductivity at 300 K", "their mean participation ratio at Γ"], "by_wavenumber_per_cm": {"0 to 100": [0.6, 3.414, 7.1, 0.04], "100 to 200": [4.3, 1.355, 18.7, 0.29], "200 to 300": [9.7, 0.84, 24.4, 0.37], "300 to 400": [12.1, 0.677, 22.0, 0.38], "400 to 500": [10.6, 0.553, 13.7, 0.41], "500 to 600": [9.6, 0.38, 7.2, 0.42], "600 to 700": [9.3, 0.222, 3.3, 0.33], "700 to 800": [10.0, 0.153, 2.0, 0.25], "800 to 900": [8.5, 0.11, 0.9, 0.2], "900 to 1000": [7.0, 0.083, 0.4, 0.15], "1000 to 1100": [5.7, 0.052, 0.2, 0.13], "1100 to 1200": [3.7, 0.03, 0.0, 0.09], "1200 to 1300": [3.0, 0.026, 0.0, 0.09], "1300 to 1400": [2.5, 0.018, 0.0, 0.07], "1400 to 1500": [2.1, 0.011, 0.0, 0.05], "1500 to 1600": [0.8, 0.008, 0.0, 0.04], "1600 to 1700": [0.2, 0.005, 0.0, 0.03]}}, "notes_on_the_results": {"remarks": ["2 of the 6 melts ended with crystallites or stacked layers, and are left out."]}, "run_times": ["r²SCAN+rVV10 relaxation, perturbation theory and Allen–Feldman sums in our DFT code, 4 runs (100 atoms): 319 to 445 s each on 16 vCPUs (AMD EPYC)."]}